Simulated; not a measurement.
{"formula": "RbKHgO2", "space_group": "I4mm", "property": "relaxed structure and formation energy", "method": {"name": "r²SCAN", "program": "our DFT code", "known_error": "On oxides and halides in our tests, it missed measured formation enthalpies by 0.07 eV per atom and volumes by 1% on average. Its competing phases and elements may have used any of our builds. Put on one zero, their energies agreed within 0.13 meV per atom in nine of ten, but about one magnetic run in fifty ended in another state."}, "notes": ["A learned potential took the relaxation's first steps, and DFT finished it. No distortion of lower symmetry was looked for, except any that an order of spins or orbitals brings, so the crystal may be unstable against one.", "The values with spin–orbit coupling rest on a further run, with no atom moved. All the others leave it out. In our tests on six compounds, our DFT code and VASP differed by 0.01 eV per atom on average in the coupling's effect on the formation energy.", "The hull is built from a list of measured and predicted phases of these elements, in the same method. Most of those were relaxed by a learned potential and then loosely by DFT, which in a few left the potential's cell as it was.", "A label such as O1 counts that element's sites, in the structure's order.", "The formation energy is relative to bcc Rb, bcc K, solid Hg and O₂ molecules.", "Our list of phases has no other structure of this formula, so none was compared.", "The gap in r²SCAN is typically 20 to 30% too narrow, by our tests."], "structure": {"cell": {"a": 4.029, "c": 14.11}, "sites": [["Rb", "2a", 0, 0, 0], ["K", "2a", 0, 0, 0.3371], ["Hg", "2a", 0, 0, 0.6679], ["O", "2a", 0, 0, 0.5285], ["O", "2a", 0, 0, 0.8073]], "relaxed_in": "r²SCAN", "before_relaxation": {"source": "a calculated one from the Open Quantum Materials Database", "space_group": "I4mm", "cell": {"a": 4.038, "c": 14.258}, "sites": [["Rb", "2a", 0, 0, 0], ["K", "2a", 0, 0, 0.3347], ["Hg", "2a", 0, 0, 0.6674], ["O", "2a", 0, 0, 0.5271], ["O", "2a", 0, 0, 0.8077]]}}, "values": {"formation_energy_eV_per_atom": -1.166, "energy_above_hull_meV_per_atom": 10, "cohesive_energy_eV_per_atom": 2.71, "band_gap_eV": 2.54, "gap_is_direct": false, "least_direct_gap_eV": 2.64, "density_g_per_cm3": 5.18, "volume_Å3_per_atom": 22.9, "magnetic_order": "none", "formation_energy_with_spin_orbit_eV_per_atom": -1.181, "band_gap_with_spin_orbit_eV": 2.44, "least_direct_gap_with_spin_orbit_eV": 2.61, "dimensions_of_bonding": 3, "is_polar": true, "nearest_neighbours_Å": {"Hg–O": 1.97, "K–O": 2.7, "Rb–O": 2.72}, "neighbours": {"Rb": "5 O (1 at 2.72 and 4 at 2.88 Å) [RbO₅ square pyramid]", "K": "5 O (1 at 2.70 and 4 at 2.88 Å) [KO₅ square pyramid]", "Hg": "2 O at 1.97 Å (180° apart)", "O1": "1 Hg at 1.97 Å, 1 K at 2.70 Å and 4 Rb at 2.88 Å", "O2": "1 Hg at 1.97 Å, 1 Rb at 2.72 Å and 4 K at 2.88 Å"}, "shortest_distances_of_other_pairs_Å": {"Rb–K": 3.66, "Rb–Hg": 3.71, "K–Hg": 3.72}, "lowest_mixture_of_other_formulas": [{"formula": "K2HgO2", "space_group": "I4/mmm", "share_of_atoms": 0.5, "formation_energy_eV_per_atom": -1.197, "structure_is_from": "the Materials Project"}, {"formula": "Rb2HgO2", "space_group": "I4/mmm", "share_of_atoms": 0.5, "formation_energy_eV_per_atom": -1.155, "structure_is_from": "the Materials Project"}], "energy_above_that_mixture_meV_per_atom": 10}, "notes_on_the_results": {"notes": ["No moments survive from a start with parallel spins.", "The band gap is indirect, from Γ to a point near k = (0.48, 0, 0.06). The least direct gap lies at Γ. Here k is in the reciprocal axes of the conventional cell."]}, "run_times": {"relaxation_and_ground_state": ["The learned potential PET-MAD, first guess at the structure, which DFT may not use (5 atoms): 11 s on 4 vCPUs (Intel Xeon).", "Our DFT code, r²SCAN single point, 3 runs (5 atoms): from 4 s (75 k-points) to 7 s (400 k-points) on 4 vCPUs (AMD EPYC), summing to 17 s.", "Our DFT code, r²SCAN relaxation (5 atoms, 72 k-points, 4 steps): 6 s on 4 vCPUs (AMD EPYC).", "Our DFT code, r²SCAN single point with band energies, 3 runs (5 atoms, 72 k-points): from 4 s (bands at 11 k-points) to 8 s (bands at 54 k-points) on 4 vCPUs (AMD EPYC), summing to 17 s.", "Our DFT code, r²SCAN+SOC single point with band energies (5 atoms, 75 k-points, bands at 9 k-points): 6 s on 4 vCPUs (AMD EPYC).", "Together these used 3.8 vCPU-minutes."]}}